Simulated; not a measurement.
{"material": "amorphous SiO₂/largely crystalline HfO₂ with an oxide layer of 50% B and 50% Ce", "family": "dipole layers between amorphous silica and largely crystalline hafnia", "design": {"dopant": "B", "codopant": "Ce", "share": 50}, "added_cations_1e14_per_cm2": {"B": 3.63, "Ce": 3.63}, "method": "Learned potentials made this structure. NEP89 quenched the two films, and PET-MAD relaxed them, and then, with every mass set to 25 u, melted the middle of the stack at 5000 K, held it at 3200 K for 4.5 ps, cooled it to 1400 K in 9 ps and then to 100 K, and relaxed it. r²SCAN at 500 eV (PAW, Γ point, dipole correction) then relaxed it for up to 12 steps, towards 0.12 eV/Å. Atoms tagged 0 stayed where the potentials put them, and those tagged 2 moved as one body. The undoped stacks' and crystalline oxides' values were calculated beforehand in the DFT code, with the same PAW files. A threshold shift is the vacuum step of a blank, which is the same stack with a layer of HfO₂, less this stack's.", "check_against_measurements": "This method missed its check: for six elements, differences between mean shifts were 0.32 V off, where 0.25 was allowed and predicting no change gives 0.44. That supports a large change's direction, and not its size. The other quantities are unchecked. No measured shift was compared for B. No measured shift was compared for Ce.", "limits": "There is no silicon channel, gate metal or fixed charge, and the layer was put at the interface by hand. The potentials have no explicit long-range electrostatics. PET-MAD's energies favour large dipoles more than r²SCAN's do, so it probably exaggerates differences between layers. The slab's free faces can set its gap. The melt's height is fixed by an assumed volume for each oxide, which the added thickness mostly repeats.", "note": "This is one small glass. Its step scatters from glass to glass by 0.6 to 1.2 V, depending on the layer, so only the mean of many is a prediction. A state's shares are as the DFT code divides it among the atoms, and another division would give other shares.", "zero_of_the_shifts": "The blank only adds HfO₂ to HfO₂, which should shift nothing, yet its vacuum step lies 0.26 ± 0.05 V from that of the stack with no layer, for an unknown cause. So the zero of these shifts is unsure by about that much, and those from the blank were mostly more negative than the measured ones.", "threshold_shift_of_all_cells_V": {"mean": -0.518, "standard_error": 0.064, "cells": 124, "mean_from_the_stack_with_no_layer": -0.257}, "r2SCAN": {"vacuum_step_hafnia_less_silica_eV": -0.602, "slab_gap_eV": 0.53, "highest_filled_state_shares": {"O": 0.96, "Si": 0.0, "Hf": 0.04, "B": 0.0, "Ce": 0.0}, "lowest_empty_state_shares": {"O": 0.04, "Si": 0.0, "Hf": 0.0, "B": 0.0, "Ce": 0.96}, "threshold_shift_V": -1.401, "largest_force_left_eV_per_angstrom": 0.077, "dopants": {"B": {"effective_coordination_number": 3.2, "oxygen_bond_angstrom": 1.393, "share_of_its_oxygens_on_Si": 0.23, "share_of_its_oxygens_on_Hf": 0.62}, "Ce": {"effective_coordination_number": 5.0, "oxygen_bond_angstrom": 2.233, "share_of_its_oxygens_on_Si": 0.6, "share_of_its_oxygens_on_Hf": 0.35}}, "Si_O_Si_bridges": 39, "oxygens_on_one_Si": 18, "O_O_bonds": 0}, "structure_from_the_learned_potentials": {"cell_angstrom": [10.5, 10.5, 30.0], "elements": "O O Si O Si Si Si O O O O Si O O O O O O O Si O Si O Si O Si Si O O Si O Si O O O O O Si O O Si O Si Si O O Si O O O O Si Si O O O Si O Si O O O O O O O O Si O Si Si O Hf O O Hf O Hf O O Hf O Hf O O O O O Hf Hf O O Hf O O O O Hf O O Hf O O O O O O O Hf Hf O O O O Hf O Hf O Hf Hf O O Hf Hf Hf O O Hf O O Hf O Hf O O O O Hf O Hf O O O O B Ce O Ce O Ce O O O Ce O B O B O O O O B O O O", "tags": "0111000110110110100101010110110110111100010001011111101100011000100111012211111112222121122112112121121111221221212222211222112122222111221121211111111111111111111111", "positions_angstrom": [[1.367, 3.552, 9.392], [1.428, 5.432, 11.146], [6.767, 4.991, 9.961], [5.128, 3.698, 12.585], [2.68, 0.043, 7.597], [1.785, 3.06, 7.896], [7.221, 2.867, 6.281], [3.283, 9.474, 13.776], [8.332, 1.453, 10.422], [1.906, 1.447, 7.829], [0.018, 7.163, 15.334], [2.747, 8.931, 12.368], [5.672, 4.278, 8.984], [2.561, 2.486, 16.271], [3.731, 5.906, 12.554], [3.459, 10.0, 8.943], [8.715, 9.794, 17.074], [0.466, 3.497, 6.971], [2.461, 7.602, 8.922], [9.358, 0.39, 15.99], [6.526, 1.433, 5.88], [6.476, 5.913, 15.482], [8.234, 2.994, 7.633], [7.83, 10.441, 10.751], [9.153, 5.465, 6.903], [5.28, 5.337, 12.555], [2.799, 7.343, 16.757], [6.089, 9.77, 7.114], [4.586, 1.742, 14.4], [3.981, 2.744, 13.258], [8.081, 5.749, 9.221], [0.236, 10.152, 10.98], [1.205, 3.189, 12.223], [5.876, 3.805, 6.494], [1.348, 1.337, 13.905], [9.22, 9.765, 11.368], [5.967, 5.842, 11.132], [0.801, 3.962, 10.844], [10.291, 7.312, 8.216], [7.688, 7.738, 7.691], [4.943, 3.433, 7.804], [5.707, 9.87, 15.379], [8.811, 6.591, 8.024], [9.366, 3.856, 6.751], [3.839, 0.305, 6.449], [3.749, 8.641, 11.105], [5.399, 0.698, 6.846], [0.427, 4.507, 16.645], [9.704, 3.801, 10.821], [7.141, 2.697, 14.933], [1.815, 7.631, 12.476], [2.119, 6.056, 12.47], [8.467, 2.841, 11.231], [5.242, 8.067, 8.904], [7.242, 3.741, 10.814], [9.517, 1.86, 16.627], [3.756, 8.474, 9.475], [8.5, 3.417, 5.361], [6.584, 8.789, 8.281], [3.248, 1.756, 12.131], [1.084, 5.676, 13.735], [1.533, 9.385, 7.3], [3.312, 3.668, 7.594], [7.314, 9.8, 9.33], [2.999, 3.757, 14.031], [0.505, 9.265, 9.693], [5.182, 1.82, 8.036], [5.696, 8.724, 16.513], [8.243, 2.516, 12.828], [1.612, 1.557, 12.287], [1.046, 8.33, 8.479], [0.52, 1.259, 11.023], [8.458, 9.554, 23.104], [4.96, 0.489, 24.632], [1.556, 10.024, 12.007], [1.245, 0.066, 19.53], [1.399, 9.209, 21.049], [8.884, 3.774, 16.964], [10.216, 6.725, 18.316], [6.574, 7.463, 15.996], [10.235, 2.818, 20.467], [10.205, 5.422, 22.823], [1.453, 4.302, 23.108], [3.208, 0.166, 22.82], [3.206, 5.413, 22.814], [9.896, 3.96, 18.83], [10.208, 0.171, 22.812], [5.193, 5.106, 16.099], [1.056, 5.256, 18.702], [6.707, 6.889, 24.205], [1.455, 0.488, 24.633], [6.516, 5.27, 19.802], [5.004, 0.042, 19.318], [1.453, 2.93, 24.583], [4.587, 6.528, 20.141], [2.135, 3.224, 18.519], [4.952, 2.931, 24.587], [10.248, 8.276, 16.998], [3.205, 2.887, 22.626], [8.718, 9.385, 21.035], [6.606, 3.033, 20.077], [8.454, 5.741, 24.639], [1.662, 1.645, 20.645], [0.287, 10.119, 15.772], [4.685, 1.36, 17.638], [3.136, 9.578, 19.223], [10.206, 8.144, 22.626], [6.706, 8.143, 22.622], [6.899, 7.13, 20.607], [10.207, 6.892, 24.211], [4.956, 5.74, 24.628], [4.864, 4.238, 21.075], [10.208, 2.895, 22.625], [8.368, 3.44, 20.935], [3.207, 6.886, 24.201], [3.206, 8.139, 22.618], [10.208, 1.638, 24.206], [6.708, 0.17, 22.815], [6.707, 1.636, 24.21], [3.182, 3.08, 20.394], [10.338, 9.171, 18.936], [8.458, 0.488, 24.632], [1.456, 9.553, 23.104], [3.207, 1.636, 24.211], [10.091, 7.751, 20.489], [1.367, 4.215, 20.782], [8.456, 8.183, 24.578], [3.166, 7.979, 20.519], [4.956, 8.181, 24.576], [8.458, 2.93, 24.58], [4.956, 4.298, 23.108], [6.707, 5.418, 22.816], [8.457, 4.305, 23.11], [2.643, 6.207, 17.861], [4.663, 1.756, 20.349], [1.809, 0.937, 17.772], [1.459, 8.182, 24.577], [4.958, 9.552, 23.104], [5.009, 9.162, 20.909], [8.311, 10.07, 19.172], [1.459, 5.74, 24.634], [6.934, 0.918, 19.696], [6.702, 2.891, 22.629], [4.161, 8.174, 16.609], [8.223, 3.0, 14.154], [2.511, 0.064, 15.521], [7.812, 5.236, 16.087], [1.047, 3.533, 14.836], [8.497, 0.294, 14.641], [6.548, 0.644, 13.923], [6.178, 5.855, 13.829], [6.008, 9.415, 17.95], [8.67, 6.488, 21.072], [5.123, 3.131, 16.783], [1.747, 8.571, 17.008], [2.141, 2.248, 17.558], [9.835, 1.06, 19.595], [5.072, 5.174, 19.868], [1.456, 6.794, 20.242], [9.31, 3.614, 14.676], [7.778, 8.08, 19.17], [7.156, 3.182, 18.092], [1.111, 6.597, 14.828], [6.709, 10.39, 11.893], [2.394, 6.727, 15.297], [4.524, 4.206, 18.905]]}, "structure_after_r2SCAN": {"cell_angstrom": [10.5, 10.5, 30.0], "elements": "O O Si O Si Si Si O O O O Si O O O O O O O Si O Si O Si O Si Si O O Si O Si O O O O O Si O O Si O Si Si O O Si O O O O Si Si O O O Si O Si O O O O O O O O Si O Si Si O Hf O O Hf O Hf O O Hf O Hf O O O O O Hf Hf O O Hf O O O O Hf O O Hf O O O O O O O Hf Hf O O O O Hf O Hf O Hf Hf O O Hf Hf Hf O O Hf O O Hf O Hf O O O O Hf O Hf O O O O B Ce O Ce O Ce O O O Ce O B O B O O O O B O O O", "tags": "0111000110110110100101010110110110111100010001011111101100011000100111012211111112222121122112112121121111221221212222211222112122222111221121211111111111111111111111", "positions_angstrom": [[1.367, 3.552, 9.392], [1.55, 5.359, 11.1], [6.824, 4.924, 9.938], [5.271, 3.484, 12.463], [2.68, 0.043, 7.597], [1.785, 3.06, 7.896], [7.221, 2.867, 6.281], [3.439, 9.315, 13.719], [8.482, 1.388, 10.37], [1.906, 1.447, 7.829], [0.167, 6.815, 15.222], [2.801, 8.785, 12.351], [5.672, 4.278, 8.984], [2.689, 2.046, 16.142], [3.879, 5.707, 12.524], [3.459, 10.0, 8.943], [8.968, 9.425, 16.896], [0.466, 3.497, 6.971], [2.461, 7.602, 8.922], [9.617, 0.013, 15.815], [6.526, 1.433, 5.88], [6.635, 5.527, 15.447], [8.234, 2.994, 7.633], [7.896, 10.412, 10.716], [9.153, 5.465, 6.903], [5.414, 5.121, 12.526], [2.961, 7.005, 16.684], [6.089, 9.77, 7.114], [4.834, 1.509, 14.307], [4.183, 2.514, 13.198], [8.081, 5.749, 9.221], [0.27, 10.065, 11.028], [1.45, 3.081, 12.167], [5.876, 3.805, 6.494], [1.492, 1.158, 13.836], [9.239, 9.704, 11.395], [6.086, 5.735, 11.155], [0.893, 3.897, 10.875], [10.291, 7.312, 8.216], [7.688, 7.738, 7.691], [4.943, 3.433, 7.804], [5.876, 9.492, 15.285], [8.811, 6.591, 8.024], [9.366, 3.856, 6.751], [3.839, 0.305, 6.449], [3.798, 8.57, 11.091], [5.399, 0.698, 6.846], [0.615, 4.161, 16.553], [9.802, 3.737, 10.987], [7.383, 2.354, 15.01], [1.956, 7.447, 12.529], [2.283, 5.882, 12.436], [8.54, 2.756, 11.222], [5.242, 8.067, 8.904], [7.344, 3.633, 10.696], [9.798, 1.481, 16.447], [3.756, 8.474, 9.475], [8.5, 3.417, 5.361], [6.584, 8.789, 8.281], [3.409, 1.537, 12.084], [1.263, 5.39, 13.65], [1.533, 9.385, 7.3], [3.312, 3.668, 7.594], [7.314, 9.8, 9.33], [3.236, 3.502, 14.031], [0.505, 9.265, 9.693], [5.182, 1.82, 8.036], [5.877, 8.355, 16.424], [8.234, 2.351, 12.785], [1.774, 1.438, 12.246], [1.046, 8.33, 8.479], [0.64, 1.15, 11.044], [8.654, 8.962, 22.919], [5.156, -0.102, 24.446], [1.575, 9.822, 12.025], [1.422, -0.474, 19.377], [1.595, 8.664, 20.864], [9.031, 3.343, 16.861], [10.393, 6.24, 18.185], [6.73, 7.082, 15.933], [10.438, 2.29, 20.293], [10.401, 4.83, 22.637], [1.649, 3.711, 22.923], [3.404, -0.426, 22.634], [3.402, 4.822, 22.628], [10.097, 3.481, 18.692], [10.404, -0.421, 22.626], [5.36, 4.706, 16.04], [1.258, 4.793, 18.582], [6.903, 6.298, 24.019], [1.651, -0.104, 24.447], [6.705, 4.742, 19.602], [5.153, -0.425, 19.167], [1.649, 2.338, 24.397], [4.768, 5.992, 19.976], [2.297, 2.775, 18.374], [5.148, 2.34, 24.401], [10.362, 7.797, 16.927], [3.401, 2.296, 22.441], [8.843, 8.825, 20.851], [6.818, 2.508, 20.0], [8.65, 5.15, 24.453], [1.854, 1.116, 20.442], [0.544, 9.752, 15.548], [4.742, 0.844, 17.472], [3.322, 9.086, 19.061], [10.402, 7.553, 22.44], [6.902, 7.551, 22.436], [7.086, 6.62, 20.386], [10.403, 6.3, 24.025], [5.153, 5.148, 24.442], [5.087, 3.694, 20.89], [10.404, 2.303, 22.439], [8.582, 2.931, 20.779], [3.403, 6.295, 24.016], [3.403, 7.548, 22.432], [10.404, 1.046, 24.021], [6.904, -0.421, 22.629], [6.904, 1.044, 24.024], [3.365, 2.564, 20.244], [10.473, 8.684, 18.816], [8.654, -0.103, 24.447], [1.652, 8.962, 22.918], [3.403, 1.045, 24.025], [10.238, 7.216, 20.322], [1.577, 3.678, 20.646], [8.652, 7.592, 24.392], [3.362, 7.444, 20.341], [5.152, 7.59, 24.39], [8.655, 2.338, 24.395], [5.152, 3.707, 22.922], [6.904, 4.826, 22.631], [8.653, 3.714, 22.924], [2.832, 5.816, 17.731], [4.842, 1.243, 20.207], [1.933, 0.503, 17.636], [1.655, 7.59, 24.391], [5.154, 8.961, 22.918], [5.214, 8.607, 20.696], [8.453, 9.572, 19.01], [1.655, 5.149, 24.448], [7.11, 0.442, 19.568], [6.898, 2.3, 22.444], [4.322, 7.861, 16.574], [8.371, 2.727, 14.129], [2.665, -0.231, 15.492], [7.972, 4.863, 16.057], [1.237, 3.276, 14.762], [8.729, -0.038, 14.477], [6.727, 0.336, 13.894], [6.345, 5.539, 13.8], [6.313, 9.034, 17.832], [8.83, 5.955, 20.891], [5.346, 2.707, 16.716], [1.857, 8.178, 16.964], [2.286, 1.809, 17.429], [9.999, 0.55, 19.423], [5.272, 4.651, 19.693], [1.634, 6.266, 20.094], [9.486, 3.328, 14.578], [8.01, 7.535, 18.935], [7.345, 2.674, 17.957], [1.286, 6.295, 14.736], [6.733, 10.394, 11.812], [2.568, 6.465, 15.193], [4.676, 3.711, 18.723]]}, "run_times": ["melt and quench of 2 cells with the learned potential PET-MAD, 64 runs (166 atoms): 3,548 to 6,232 s each on 4 vCPUs (AMD EPYC, Intel Xeon).", "r²SCAN relaxation, 127 runs (166 atoms): 503 to 9,206 s each on 16 vCPUs (AMD EPYC, Intel Xeon).", "HSE06 single point, 4 runs (166 atoms): 653 to 1,732 s each on 16 vCPUs (AMD EPYC, Intel Xeon)."]}